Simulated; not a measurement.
{"formula": "Ir2AgZn3", "space_group": "Cmmm", "property": "Mössbauer parameters", "of": {"nucleus": "193Ir"}, "method": {"name": "r²SCAN", "program": "dft", "known_error": "These runs use's own PAW data, which differ from the ground state's."}, "notes": ["Spin–orbit coupling is left out, which can move the gradients at and beside Ir. In our tests it moved some heavy elements' by next to nothing, and Bi's in Bi₂Se₃ by over half."], "structure": {"cell": {"a": 4.255, "b": 12.868, "c": 3.075}, "sites": [["Ir", "4i", 0, 0.34, 0], ["Ag", "2a", 0, 0, 0], ["Zn", "2c", 0.5, 0, 0.5], ["Zn", "4j", 0, 0.1763, 0.5]], "relaxed_in": "r²SCAN", "starting_structure": "a calculated one from the Alexandria database"}, "values": {"sites": {"Ir": {"isomer_shift_mm_per_s": -1.34, "quadrupole_splitting_mm_per_s": -0.87, "Vzz_1e21_V_per_m2": -5.62, "asymmetry": 0.12, "Vzz_axis": "along c"}}}, "ground_state": {"method": "r²SCAN", "program": "dft", "energy_above_hull_meV_per_atom": 38, "magnetic_order": "none"}, "notes_on_the_results": {"notes": ["The parameters are for atoms at rest. Velocities are for the γ ray of 73 keV. The splitting has the sign of eQVzz, for the ground level's tabulated quadrupole moment Q of +751 mb (Stone, IAEA, INDC(NDS)-0833, 2021).", "By Löwdin's projections in the DFT code, Ir's d orbitals hold 8.56 electrons, and dxy + dx²−y² − (dxz + dyz)/2 − dz² is +0.10, with z along the axis of Vzz. These counts move charge from anions to cations, so they compare only between sites with like neighbours, and to about 0.03 electron. A positive imbalance makes Vzz more positive, but uneven p orbitals, which aren't counted, often outweigh it.", "The isomer shift is against Ir metal, from the density at the nucleus by a straight line that is fitted to the measured shifts of 7 sites. So few sites make the known error itself unsure, and five of them are complex ions, which we calculated in salts of our own choice."]}, "run_times": {"this_property": ["r²SCAN single point with electric field gradients (6 atoms, 4,800 k-points): 49 s on 4 vCPUs (Intel Xeon).", "r²SCAN single point with electric field gradients on a coarser k-mesh as a check (6 atoms, 2,100 k-points): 15 s on 4 vCPUs (AMD EPYC).", "r²SCAN single point (6 atoms, 1,080 k-points): 26 s on 4 vCPUs (AMD EPYC).", "Together these used 6.0 vCPU-minutes."]}}